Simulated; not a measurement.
{"formula": "K3NaFe2O8", "space_group": "P-3m1", "property": "altermagnetism and spin splitting", "method": {"name": "r²SCAN+U (U = 2.5 eV on Fe)", "program": "dft", "known_error": "Its classing of a given order agreed with a second analysis for all 137 antiferromagnets in our tests, so it is as sure as the calculated order and structure."}, "notes": ["These values belong to the calculated collinear order, which may well not be the real one, and another order would have others.", "The remaining notes are on the crystal's structure and ground state.", "In our tests on oxides, the gap in r²SCAN with a U missed measured ones by 0.5 eV on average, and was about as often too wide as too narrow.", "r²SCAN+U can choose the wrong magnetic order, or give one to a crystal that really has none."], "values": {"is_altermagnet": false, "largest_spin_moment_within_a_sphere_μB": 1.41}, "structure": {"cell": {"a": 5.77, "c": 7.485}, "sites": [["K", "1a", 0, 0, 0], ["K", "2d", "1/3", "2/3", 0.3407], ["Na", "1b", 0, 0, 0.5], ["Fe", "2d", "1/3", "2/3", 0.7776], ["O", "2d", "1/3", "2/3", 0.9933], ["O", "6i", 0.1798, 0.8202, 0.6971]], "relaxed_in": "r²SCAN+U (U = 2.5 eV on Fe)", "starting_structure": "a calculated one from the Materials Project"}, "ground_state": {"method": "r²SCAN+U", "program": "dft", "energy_above_hull_meV_per_atom": 88, "magnetic_order": "antiferromagnetic"}, "notes_on_the_results": {"notes": ["In the calculated order, spins are opposed in 2/3 of the Fe–Fe pairs at 4.71 Å and in 2/3 at 5.33 Å. The real crystal's pattern can be another.", "It isn't an altermagnet, since a translation takes one spin's atoms to the other's, which makes the two spins' bands the same at every k-point. None of the orders that were searched is one."]}}